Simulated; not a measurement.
{"formula": "Ag2Zn2TeO6", "space_group": "C2/m", "property": "Seebeck coefficient against doping and temperature", "of": {"carriers": "holes"}, "method": {"name": "Boltzmann equation at a constant relaxation time, on HSE06's bands with spin–orbit coupling, as our own script fitted them to its levels and r²SCAN's", "program": "The DFT code and BoltzTraP2 26.3.1", "known_error": "In our only tests with gaps over 1 eV in r²SCAN, on three oxides and TiCoSb, whose gaps reach 2.2 eV, it fell short of all 14 measured coefficients, typically by a third."}, "notes": ["BoltzTraP2 interpolated the bands from 244 k-points that symmetry leaves distinct, and misses further points near the edges by about 1 meV.", "Each mass is that of one parabolic band with as many holes and the same conductivity or Seebeck coefficient.", "The values without an axis are for grains of all orientations side by side. In so low a symmetry the axes are the conductivity's principal ones, which are found anew at each doping and temperature.", "While one sign of carrier conducts, the coefficient depends on how the relaxation time changes with energy, and not on its length. The second set of values has scattering in proportion to the density of states, which in doped crystals missed measurements by more, nearly always falling short, and sometimes had the wrong sign.", "The highest power factor is sought among the dopings of 10¹⁷ to 10²¹ per cm³ that give the coefficient the carriers' own sign, and leave the Fermi level within 0.5 eV of the gap.", "Doping only moves the Fermi level in the static crystal's bands, which is crude at 10²¹ per cm³. Phonon drag and polarons are left out, and whether the crystal can be so doped or so heated isn't calculated.", "The remaining notes are on the crystal's structure and ground state.", "r²SCAN puts Cu's and Ag's filled d levels too high, so such a compound's gap is typically 0.8 to 1.5 eV too narrow, and can close."], "structure": {"cell": {"a": 5.334, "b": 9.18, "c": 6.292, "beta": 96.48}, "sites": [["Ag", "4g", 0, 0.1637, 0], ["Zn", "4h", 0, 0.3376, 0.5], ["Te", "2c", 0, 0, 0.5], ["O", "4i", 0.3253, 0, 0.661], ["O", "8j", 0.1267, 0.1571, 0.3302]], "relaxed_in": "r²SCAN", "starting_structure": "a calculated one from the Alexandria database"}, "values": {"net_doping_per_cm3": [1e+18, 1e+19, 1e+20, 1e+21], "seebeck_coefficient_microvolt_per_K": {"300 K": [617, 419, 224, 66], "600 K": [693, 494, 298, 115], "900 K": [735, 536, 339, 148]}, "seebeck_coefficient_with_scattering_by_density_of_states_microvolt_per_K": {"300 K": [582, 384, 194, 46], "600 K": [660, 462, 266, 91], "900 K": [704, 506, 308, 123]}, "seebeck_coefficient_by_axis_microvolt_per_K": {"best conducting": {"300 K": [608, 410, 214, 52], "600 K": [676, 478, 280, 99], "900 K": [716, 518, 320, 152]}, "second": {"300 K": [620, 422, 228, 70], "600 K": [698, 500, 303, 119], "900 K": [740, 541, 344, 134]}, "third": {"300 K": [637, 439, 248, 88], "600 K": [726, 528, 331, 137], "900 K": [764, 566, 368, 166]}}, "conductivity_over_relaxation_time_1e18_per_ohm_m_s": {"300 K": [0.017, 0.17, 1.7, 15], "600 K": [0.016, 0.16, 1.6, 14], "900 K": [0.015, 0.15, 1.4, 13]}, "conductivity_over_relaxation_time_by_axis_1e18_per_ohm_m_s": {"best conducting": {"300 K": [0.025, 0.25, 2.5, 19], "600 K": [0.021, 0.21, 2.1, 17], "900 K": [0.018, 0.18, 1.8, 16]}, "second": {"300 K": [0.019, 0.19, 1.8, 18], "600 K": [0.018, 0.18, 1.8, 17], "900 K": [0.017, 0.17, 1.7, 15]}, "third": {"300 K": [0.0068, 0.068, 0.69, 8.9], "600 K": [0.008, 0.08, 0.81, 9.1], "900 K": [0.0086, 0.086, 0.87, 9.0]}}, "fermi_level_below_the_valence_band_top_eV": {"300 K": [-0.12, -0.06, 0.0, 0.13], "600 K": [-0.3, -0.18, -0.06, 0.12], "900 K": [-0.49, -0.31, -0.13, 0.09]}, "conductivity_mass_in_electron_masses": {"300 K": [1.7, 1.7, 1.7, 1.9], "600 K": [1.8, 1.8, 1.8, 2.0], "900 K": [1.9, 1.9, 1.9, 2.1]}, "seebeck_mass_in_electron_masses": {"300 K": [2.6, 2.6, 2.5, 2.3], "600 K": [2.3, 2.3, 2.3, 2.1], "900 K": [2.2, 2.2, 2.1, 2.0]}, "highest_power_factor_over_relaxation_time_1e10_W_per_m_K2_s": {"300 K": 9.4, "600 K": 21, "900 K": 30}, "doping_at_that_power_factor_per_cm3": {"300 K": 2e+20, "600 K": 5e+20, "900 K": 8e+20}, "seebeck_coefficient_at_that_power_factor_microvolt_per_K": {"300 K": 157, "600 K": 163, "900 K": 169}, "gap_of_these_bands_eV": 2.12}, "ground_state": {"method": "r²SCAN", "program": "dft", "energy_above_hull_meV_per_atom": 30, "magnetic_order": "none"}, "notes_on_the_results": {"notes": ["The bands are r²SCAN's, corrected by a fit to HSE06's own levels at 43 k-points. Near the edges the fit misses a point that is left out of it by about 2 meV, on average.", "The bands have a gap of 2.12 eV, against a gap of 1.11 eV in r²SCAN with spin–orbit coupling.", "Within 0.3 eV of their top, the valence bands have maxima at a point near k = (0.14, 0, −0.37) (2 valleys). Here k is in the reciprocal axes of the conventional cell. Valleys with a barrier of under 15 meV between them count as one."]}, "run_times": {"this_property": ["r²SCAN+SOC single point with band energies, 5 runs (11 atoms, 60 k-points): from 7 s (bands at 11 k-points) to 19 s (bands at 77 k-points) on 16 vCPUs (AMD EPYC), summing to 74 s.", "Gaussian-process model of a hybrid's correction to the bands, 3 runs: 1 to 2 s each on 4 vCPUs (AMD EPYC), summing to 5 s.", "HSE06+SOC single point with band energies, 2 runs (11 atoms, 24 k-points, light settings): 65 s (bands at 14 k-points) and 79 s (bands at 18 k-points) on 16 vCPUs (AMD EPYC).", "BoltzTraP2, band interpolation and Boltzmann transport (11 atoms, 4 bands, 244 irreducible k-points): 3 s on 4 vCPUs (AMD EPYC).", "BoltzTraP2, band interpolation and search for valleys (11 atoms, 4 bands, 244 irreducible k-points): 2 s on 4 vCPUs (AMD EPYC).", "Together these used 59 vCPU-minutes."]}}